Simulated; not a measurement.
{"formula": "LaCeY2N4", "space_group": "P2/m", "property": "relaxed structure and formation energy", "method": {"name": "r²SCAN", "program": "dft", "known_error": "On compounds other than oxides and halides in our tests, it missed measured formation enthalpies by 0.06 eV per atom and volumes by 1.6% on average. Its competing phases and elements may have used any of our builds. Put on one zero, their energies agreed within 0.13 meV per atom in nine of ten, but about one magnetic run in fifty ended in another state."}, "notes": ["A learned potential took the relaxation's first steps, and DFT finished it. No distortion of lower symmetry was looked for, except any that an order of spins or orbitals brings, so the crystal may be unstable against one.", "The hull is built from a list of measured and predicted phases of these elements, in the same method. Most of those were relaxed by a learned potential and then loosely by DFT, which in a few left the potential's cell as it was.", "In our tests the cohesive energies of 22 transition metals missed by 0.4 eV per atom on average, and a compound carries its elements' errors in proportion.", "The states at the Fermi level are averaged over about 0.1 eV.", "A label such as Y1 counts that element's sites, in the structure's order.", "Our list of phases has no other structure of this formula, so none was compared.", "r²SCAN leaves the 4f electron of trivalent Ce at the Fermi level, which can make an insulator a metal. A partly filled 4f shell has several states in r²SCAN, and a calculation can end in one that is up to 0.1 eV per atom above the lowest.", "r²SCAN can give a metal moments that are too large, or that the real one lacks, and can choose the wrong order.", "The moment on Ce is the spin alone, without the orbital moment, which opposes the spin and is usually larger."], "caution": "Some of these results are doubtful; see the notes after them.", "structure": {"cell": {"a": 6.191, "b": 3.56, "c": 6.173, "beta": 109.31}, "sites": [["La", "1a", 0, 0, 0], ["Ce", "1f", 0, 0.5, 0.5], ["Y", "1e", 0.5, 0.5, 0], ["Y", "1g", 0.5, 0, 0.5], ["N", "2m", 0.2588, 0, 0.747], ["N", "2n", 0.2615, 0.5, 0.2614]], "relaxed_in": "r²SCAN", "before_relaxation": {"source": "a calculated one from the Alexandria database", "space_group": "P2/m", "cell": {"a": 6.176, "b": 3.566, "c": 6.18, "beta": 109.29}, "sites": [["La", "1a", 0, 0, 0], ["Ce", "1f", 0, 0.5, 0.5], ["Y", "1e", 0.5, 0.5, 0], ["Y", "1g", 0.5, 0, 0.5], ["N", "2m", 0.2551, 0, 0.7437], ["N", "2n", 0.258, 0.5, 0.2637]]}}, "values": {"formation_energy_eV_per_atom": -1.751, "energy_above_hull_meV_per_atom": 38, "cohesive_energy_eV_per_atom": 6.16, "band_gap_eV": 0.0, "states_at_fermi_level_per_eV_per_atom": 0.4, "unenhanced_sommerfeld_coefficient_mJ_per_K2_per_mol_of_atoms": 0.94, "density_g_per_cm3": 6.63, "volume_Å3_per_atom": 16.05, "magnetic_order": "antiferromagnetic", "kind_of_order_is_decided_in_this_method": false, "net_moment_μB_per_formula_unit": 0.0, "dimensions_of_bonding": 3, "is_polar": false, "nearest_neighbours_Å": {"Y–N": 2.46, "Ce–N": 2.52, "La–N": 2.58}, "neighbours": {"La": "6 N at 2.58 Å, 2 La at 3.56 Å, 4 Ce at 3.56 Å and 6 Y (4 at 3.57 and 2 at 3.58 Å) [LaN₆ octahedron]", "Ce": "6 N (2 at 2.52 and 4 at 2.54 Å), 2 Ce at 3.56 Å, 4 La at 3.56 Å and 6 Y (4 at 3.57 and 2 at 3.58 Å) [CeN₆ octahedron]", "Y1": "6 N (4 at 2.51 and 2 at 2.52 Å), 6 Y at 3.56 Å, 4 La at 3.57 Å and 2 Ce at 3.58 Å [YN₆ octahedron]", "Y2": "6 N (2 at 2.46 and 4 at 2.47 Å), 6 Y at 3.56 Å, 4 Ce at 3.57 Å and 2 La at 3.58 Å [YN₆ octahedron]", "N1": "3 Y (1 at 2.46 and 2 at 2.51 Å), 2 Ce at 2.54 Å and 1 La at 2.58 Å", "N2": "3 Y (2 at 2.47 and 1 at 2.52 Å), 1 Ce at 2.52 Å and 2 La at 2.58 Å"}, "lowest_mixture_of_other_formulas": [{"formula": "YN", "space_group": "Fm-3m", "share_of_atoms": 0.5, "formation_energy_eV_per_atom": -1.959, "structure_is_from": "the Materials Project"}, {"formula": "LaCeN2", "space_group": "R-3m", "share_of_atoms": 0.5, "formation_energy_eV_per_atom": -1.619, "structure_is_from": "the Materials Project"}], "energy_above_that_mixture_meV_per_atom": 38}, "notes_on_the_results": {"notes": ["Through its 6 N, La shares edges with 2 La, 4 Ce and 6 Y, and corners with 6 Y. Through its 6 N, Ce shares edges with 4 La, 2 Ce and 6 Y, and corners with 6 Y. Through its 6 N, Y1 shares edges with 4 La, 2 Ce and 6 Y, and corners with 6 Ce. Through its 6 N, Y2 shares edges with 2 La, 4 Ce and 6 Y, and corners with 6 La.", "The formation energy is relative to double hcp La, fcc Ce, hcp Y (ferromagnetic in r²SCAN, unlike the real metal; the moments lower that metal by about 40 meV per Y atom) and N₂ molecules.", "The magnetic order is undecided, since the lowest states are too close to rank with confidence."]}, "run_times": {"relaxation_and_ground_state": ["The learned potential PET-MAD, first guess at the structure, which DFT may not use (8 atoms): 15 s on 4 vCPUs (AMD EPYC).", "r²SCAN single point, 12 runs (8 atoms): from 23 s (80 k-points, spin-polarised) to 40 s (288 k-points, spin-polarised, light settings) on 4 vCPUs (Intel Xeon), summing to 6.6 min.", "r²SCAN single point, 16 runs (spin-polarised): from 16 s (16 atoms, 5×5×5 k-mesh, light settings) to 2.1 min (32 atoms, 168 k-points) on 16 vCPUs (Intel Xeon), summing to 11 min.", "r²SCAN relaxation (8 atoms, 288 k-points, spin-polarised, 5 steps): 24 s on 16 vCPUs (Intel Xeon).", "r²SCAN single point with band energies (16 atoms, 336 k-points, bands at 240 k-points, spin-polarised): 71 s on 16 vCPUs (Intel Xeon).", "Together these used 3.8 vCPU-hours."]}}